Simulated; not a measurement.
{"formula": "CsRbTiBr6", "space_group": "P312", "property": "refractive index and optical absorption", "method": {"name": "r²SCAN+rVV10 by independent particles, moved to HSE06's gap, without excitons, local fields, phonons or spin–orbit coupling", "program": "dft", "known_error": "In our tests on 54 crystals with direct gaps over 1.2 eV, it missed the refractive index measured below the gap by 3% on average, while Abbe numbers were about a quarter too high, and absorption near the edge was often only half the measured."}, "notes": ["The onsets share the error of HSE06's gap. We have no test on such crystals, and in our tests on other compounds of early transition metals HSE06 was usually wider than the measured gap, mostly an edge of absorption, by 0.4 to 1.0 eV.", "The remaining notes are on the crystal's structure and ground state.", "The gap of a halide in r²SCAN+rVV10 is typically 25 to 35% too narrow, by our tests."], "caution": "Some of these results are doubtful; see the notes after them.", "values": {"refractive_index_at_long_wavelengths": 1.84, "electronic_permittivity": 3.39, "refractive_index_at_589_nm": 1.98, "refractive_index_at_589_nm_by_polarisation": {"across c": 1.95, "along c": 2.02}, "birefringence_at_long_wavelengths": 0.024, "birefringence_at_589_nm": 0.067, "abbe_number": 6.1, "onset_of_direct_absorption_at_1_per_μm_eV": 2.9, "onset_above_band_gap_eV": 0.01, "onset_of_direct_absorption_at_10_per_μm_eV": 2.96, "direct_absorption_at_589_nm_per_μm": 0, "efficiency_of_an_ideal_solar_cell_0.5_μm_thick_by_direct_absorption_percent": 5.8}, "structure": {"cell": {"a": 8.048, "c": 6.534}, "sites": [["Cs", "1a", 0, 0, 0], ["Rb", "1d", "1/3", "2/3", 0.5], ["Ti", "1f", "2/3", "1/3", 0.5], ["Br", "6l", 0.4148, 0.0774, 0.7249]], "relaxed_in": "r²SCAN+rVV10", "starting_structure": "a calculated one from the Alexandria database"}, "ground_state": {"method": "r²SCAN+rVV10", "program": "dft", "energy_above_hull_meV_per_atom": 129, "magnetic_order": "none"}, "notes_on_the_results": {"notes": ["Every transition is moved up by 0.90 eV, which makes the least direct gap 2.89 eV, as in HSE06. That is also its band gap.", "The transition across r²SCAN+rVV10's least direct gap, at Γ, is weak: its Kane energy 2|p|²/m is 0.10 eV, as a mean over polarisations (0.00 across c and 0.29 along c). The first transition at that point whose mean Kane energy is 1 eV or more lies 1.98 eV higher. But absorption is strong just above that gap, so the transition across the least direct gap doesn't describe the edge.", "The polarisations' onsets lie close together: their spread, from where one reaches 1 per μm to where all do, is 0.06 eV.", "Up to 10 eV, the mean ε₂, smoothed by 0.1 eV, has peaks of 5.5 at 3.5 eV, 3.7 at 5.0 eV and 6.3 at 6.5 eV.", "Sunlight (AM1.5G) offers 2.5 mA/cm² above the band gap of 2.89 eV, of which a film 500 nm thick on a mirror, with no reflection at its front, absorbs 2.4. With only the radiative loss of a perfect absorber with that gap, a film's efficiency would be 5.8%.", "Spin–orbit coupling, which is left out, narrows the band gap by 0.07 eV, and may move the onsets by as much."]}, "run_times": {"this_property": ["HSE06 single point with band energies (9 atoms, 36 k-points, bands at 5 k-points): 41 s on 16 vCPUs (Intel Xeon).", "r²SCAN+rVV10 single point with independent-particle optics (9 atoms, 80 k-points, 103 bands, k·p interpolation between the k-points): 94 s on 4 vCPUs (Intel Xeon).", "r²SCAN+rVV10 single point with independent-particle optics (9 atoms, 80 k-points, 1 k-point for the optics, 26 empty bands): 66 s on 4 vCPUs (Intel Xeon).", "Together these used 22 vCPU-minutes."]}}